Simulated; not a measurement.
{"material": "amorphous Nb₀.₈Ta₀.₂O₂.₁₄N₀.₂₄ on Si", "family": "amorphous insulators on silicon, germanium and other cubic channels", "design": {"channel": "Si", "host": "Nb", "guest": "Ta", "share": 0.2, "nitrogen": 0.1}, "what": "one periodic stack of amorphous Nb₀.₈Ta₀.₂O₂.₁₄N₀.₂₄ and Si(001), with two interfaces", "formula": "Nb27Ta7N10O86Si88", "method": "A stack is periodic, with two abrupt interfaces on Si(001), and has no native oxide, interlayer, hydrogen or fixed charge. The insulator has just enough extra anions to take the electrons of the faces' cut bonds. The insulator was melted and quenched between the faces by the learned potential PET-MAD, with every mass set to 25 u, under restraints that keep the channel whole, its back bonds free of anions, the anions apart and the film unpolarised. Then r²SCAN relaxed it for up to about eight steps at one k-point, with the channel's inner planes held, and lined up the two sides by the potentials at their atoms. The insulator's edges are medians over 6 cells of the glass alone, which PET-MAD quenched and r²SCAN relaxed. They are from PBE0 with 1/ε∞ of exact exchange, in one snapshot of PET-MAD's zero-point and 300 K vibrations. The channel's edges are HSE06's at r²SCAN's lattice, with the valence edge raised as spin–orbit coupling raises r²SCAN's. The code is our DFT code, but for the channel's lattice and spin–orbit shift and the glass's ε∞, which are VASP's.", "check_against_measurements": {"summary": "This method failed its check, against internal photoemission from one group on 12 channels and photoemission from seven groups on silicon. Between channels, a change in the insulator's conduction edge over the channel's valence edge was 0.68 eV off (root mean square), where 0.5 was allowed and predicting no change gives 0.70. A change of insulator was 0.69 eV off for electrons, against 0.64, and 0.87 for holes, against 0.92. Without silica, both were about twice as far off as predicting no change. Against internal photoemission, the conduction edges of insulators other than silica lay 0.5 eV too low on silicon, on average, and 0.5 eV too high on germanium. Barriers for holes were 0.7 eV too high on average, and Al₂O₃'s and HfO₂'s on silicon 0.9 to 2.3 eV too high. Nine of the alloy channels weren't compared, SiGe among them. The channel's gap, which the barrier for electrons subtracts, is unchecked, as are the density, the permittivity and the bonds.", "properties": {}}, "caveats": ["The potential feels no long-range field, and it sets where the ions near the interface end up, and so the interface's dipole. Melting eight pairs again in r²SCAN moved their mean barriers by up to 0.7 eV, and the standard errors leave that out.", "A stack has a gap if r²SCAN gives it over 0.3 eV at its one k-point. The others are averaged in, and the mean is unsound if they are the majority.", "By our own rule, a cell is partly crystallised if its cations' strongest Bragg peak is over half a perfect crystal's. Glassy ones have 0.15 to 0.4 of it, and some lie between.", "The hybrid's gaps of these glasses can miss those of real films by about 2 eV either way. Silica's is 9.9 eV against a measured 8.9 (Afanas'ev and Stesmans, 2000)."], "this_stack": {"electron_barrier_ev": null, "hole_barrier_ev": null, "r2scan_gap_at_one_k_point_ev": 0.099}, "mean_of_all_stacks": {"electron_barrier_ev": null, "hole_barrier_ev": null, "percent_with_a_gap": 20.0}, "partly_crystallised": false, "strongest_bragg_peak_of_the_cations": 0.221, "mean_atom_of_the_channel_faces": {"bonds_to_insulator_anions": 2.062, "bonds_to_insulator_cations": 0.0, "bonds_along_the_face": 0.0, "share_with_under_four_bonds": 0.0}, "largest_force_left_ev_angstrom": 0.122, "quench_ps": 14.1, "structure_from_learned_potential": {"lattice_angstrom": [[10.88, 0.0, 0.0], [0.0, 10.88, 0.0], [0.0, 0.0, 33.332]], "sites_fractional": [["Si", 0.9917, 0.0342, 0.4133], ["Si", 0.2109, 0.2278, 0.4097], ["Si", 0.0147, 0.5057, 0.4089], ["Si", 0.2134, 0.7247, 0.4113], ["Si", 0.5365, 0.0128, 0.4122], ["Si", 0.7302, 0.243, 0.4077], ["Si", 0.5173, 0.539, 0.4018], ["Si", 0.7268, 0.7347, 0.4027], ["Si", 0.122, 0.3716, 0.3657], ["Si", 0.3726, 0.1189, 0.3754], ["Si", 0.1073, 0.8786, 0.374], ["Si", 0.3655, 0.6394, 0.3657], ["Si", 0.6177, 0.3789, 0.3671], ["Si", 0.8711, 0.1367, 0.3658], ["Si", 0.6214, 0.8777, 0.3635], ["Si", 0.8738, 0.6185, 0.368], ["Si", 0.9991, 0.2516, 0.3247], ["Si", 0.2472, 0.9955, 0.3312], ["Si", 0.9973, 0.7504, 0.3283], ["Si", 0.2504, 0.4996, 0.3266], ["Si", 0.4924, 0.2453, 0.329], ["Si", 0.7522, 0.0026, 0.3258], ["Si", 0.4962, 0.7534, 0.3246], ["Si", 0.7495, 0.4968, 0.3264], ["Si", 0.125, 0.125, 0.2856], ["Si", 0.375, 0.375, 0.2856], ["Si", 0.125, 0.625, 0.2856], ["Si", 0.375, 0.875, 0.2856], ["Si", 0.625, 0.125, 0.2856], ["Si", 0.875, 0.375, 0.2856], ["Si", 0.625, 0.625, 0.2856], ["Si", 0.875, 0.875, 0.2856], ["Si", 0.0, 0.0, 0.2448], ["Si", 0.25, 0.25, 0.2448], ["Si", 0.0, 0.5, 0.2448], ["Si", 0.25, 0.75, 0.2448], ["Si", 0.5, 0.0, 0.2448], ["Si", 0.75, 0.25, 0.2448], ["Si", 0.5, 0.5, 0.2448], ["Si", 0.75, 0.75, 0.2448], ["Si", 0.125, 0.375, 0.204], ["Si", 0.375, 0.125, 0.204], ["Si", 0.125, 0.875, 0.204], ["Si", 0.375, 0.625, 0.204], ["Si", 0.625, 0.375, 0.204], ["Si", 0.875, 0.125, 0.204], ["Si", 0.625, 0.875, 0.204], ["Si", 0.875, 0.625, 0.204], ["Si", 0.0, 0.25, 0.1632], ["Si", 0.25, 0.0, 0.1632], ["Si", 0.0, 0.75, 0.1632], ["Si", 0.25, 0.5, 0.1632], ["Si", 0.5, 0.25, 0.1632], ["Si", 0.75, 0.0, 0.1632], ["Si", 0.5, 0.75, 0.1632], ["Si", 0.75, 0.5, 0.1632], ["Si", 0.125, 0.125, 0.1224], ["Si", 0.375, 0.375, 0.1224], ["Si", 0.125, 0.625, 0.1224], ["Si", 0.375, 0.875, 0.1224], ["Si", 0.625, 0.125, 0.1224], ["Si", 0.875, 0.375, 0.1224], ["Si", 0.625, 0.625, 0.1224], ["Si", 0.875, 0.875, 0.1224], ["Si", 0.0022, 0.9975, 0.0799], ["Si", 0.2559, 0.2467, 0.0819], ["Si", 0.9956, 0.5005, 0.0829], ["Si", 0.2494, 0.7562, 0.0778], ["Si", 0.5028, 0.9947, 0.0818], ["Si", 0.7517, 0.2523, 0.0799], ["Si", 0.4942, 0.5003, 0.0804], ["Si", 0.7488, 0.753, 0.0809], ["Si", 0.1276, 0.3788, 0.0453], ["Si", 0.378, 0.1147, 0.0426], ["Si", 0.1205, 0.8803, 0.0328], ["Si", 0.3724, 0.6259, 0.0371], ["Si", 0.6135, 0.3697, 0.0392], ["Si", 0.8865, 0.1296, 0.0396], ["Si", 0.6245, 0.8738, 0.0377], ["Si", 0.8694, 0.6219, 0.0412], ["Si", 0.0385, 0.2409, 0.0008], ["Si", 0.1645, 0.0031, 0.9728], ["Si", 0.0116, 0.716, 0.9975], ["Si", 0.2218, 0.5139, 0.0003], ["Si", 0.5195, 0.2087, 0.9995], ["Si", 0.7434, 0.0196, 0.0013], ["Si", 0.5145, 0.7296, 0.9947], ["Si", 0.7163, 0.523, 0.0025], ["O", 0.9706, 0.4403, 0.4502], ["Nb", 0.2578, 0.1451, 0.8464], ["Nb", 0.2681, 0.7025, 0.5123], ["O", 0.919, 0.1709, 0.647], ["O", 0.3393, 0.2312, 0.8052], ["O", 0.3769, 0.4919, 0.792], ["O", 0.715, 0.8754, 0.5167], ["O", 0.0075, 0.7132, 0.8754], ["O", 0.1203, 0.6087, 0.4189], ["O", 0.6395, 0.1247, 0.986], ["O", 0.1814, 0.7449, 0.7289], ["O", 0.2517, 0.5542, 0.6665], ["O", 0.0851, 0.1648, 0.8293], ["O", 0.5233, 0.2327, 0.577], ["N", 0.6576, 0.1063, 0.8593], ["O", 0.5375, 0.3534, 0.8401], ["N", 0.2576, 0.4216, 0.9612], ["O", 0.7516, 0.1725, 0.5863], ["Nb", 0.403, 0.8963, 0.9124], ["O", 0.3015, 0.9134, 0.6988], ["Nb", 0.8646, 0.3807, 0.4947], ["O", 0.5253, 0.4805, 0.6497], ["O", 0.7751, 0.2989, 0.4506], ["O", 0.725, 0.4193, 0.8882], ["Ta", 0.589, 0.6428, 0.6453], ["O", 0.6244, 0.6325, 0.4177], ["Nb", 0.5004, 0.9339, 0.5171], ["Ta", 0.5864, 0.1029, 0.6094], ["Nb", 0.8545, 0.3602, 0.9252], ["O", 0.315, 0.3301, 0.6421], ["O", 0.9053, 0.0189, 0.4529], ["N", 0.7096, 0.3987, 0.5274], ["O", 0.298, 0.7649, 0.8011], ["Nb", 0.8992, 0.2602, 0.5942], ["Nb", 0.7072, 0.4181, 0.8331], ["O", 0.8331, 0.4159, 0.6032], ["O", 0.802, 0.9115, 0.8877], ["Nb", 0.2623, 0.6035, 0.7711], ["O", 0.8628, 0.0445, 0.795], ["O", 0.3964, 0.9503, 0.7675], ["O", 0.7825, 0.8155, 0.4386], ["Nb", 0.7046, 0.047, 0.9099], ["O", 0.9751, 0.4367, 0.8884], ["N", 0.3852, 0.6417, 0.729], ["O", 0.9442, 0.2291, 0.7335], ["Nb", 0.1493, 0.7959, 0.8438], ["O", 0.4463, 0.7323, 0.6497], ["O", 0.072, 0.3697, 0.6853], ["Ta", 0.702, 0.1121, 0.8062], ["O", 0.2346, 0.2606, 0.8895], ["O", 0.7367, 0.7505, 0.6508], ["O", 0.4558, 0.7762, 0.9518], ["O", 0.9462, 0.7494, 0.9543], ["Nb", 0.6038, 0.2551, 0.5269], ["O", 0.6451, 0.1207, 0.4169], ["Nb", 0.2802, 0.7131, 0.6791], ["O", 0.0354, 0.9311, 0.8608], ["O", 0.6207, 0.626, 0.9847], ["Ta", 0.2789, 0.2652, 0.9451], ["O", 0.1076, 0.1267, 0.4231], ["Ta", 0.4621, 0.3343, 0.6743], ["O", 0.483, 0.8469, 0.8595], ["Nb", 0.227, 0.9016, 0.7574], ["O", 0.0046, 0.4215, 0.8023], ["O", 0.5821, 0.2004, 0.7742], ["O", 0.6225, 0.4645, 0.7823], ["Ta", 0.475, 0.3316, 0.7885], ["O", 0.4194, 0.7797, 0.5262], ["O", 0.056, 0.9653, 0.9403], ["Nb", 0.3491, 0.4108, 0.4794], ["O", 0.9332, 0.2774, 0.5351], ["O", 0.8007, 0.9701, 0.9593], ["O", 0.4219, 0.0541, 0.6333], ["O", 0.7056, 0.0036, 0.6399], ["Nb", 0.9994, 0.4032, 0.7426], ["O", 0.2395, 0.3084, 0.4498], ["Nb", 0.0593, 0.7186, 0.5959], ["O", 0.7851, 0.282, 0.8148], ["O", 0.8208, 0.5631, 0.8299], ["O", 0.9507, 0.8701, 0.6127], ["O", 0.0689, 0.8438, 0.7902], ["O", 0.1487, 0.1091, 0.6648], ["O", 0.1376, 0.6186, 0.8227], ["O", 0.9773, 0.3127, 0.9626], ["O", 0.2561, 0.7592, 0.4569], ["Nb", 0.3136, 0.0689, 0.6753], ["O", 0.5514, 0.9863, 0.9246], ["Nb", 0.9849, 0.5374, 0.8432], ["O", 0.0745, 0.3021, 0.6038], ["O", 0.1527, 0.4989, 0.7463], ["Nb", 0.7813, 0.5395, 0.5658], ["N", 0.1615, 0.1619, 0.9778], ["O", 0.629, 0.9533, 0.7941], ["O", 0.7816, 0.4596, 0.9637], ["Nb", 0.8284, 0.8936, 0.6496], ["O", 0.0955, 0.5509, 0.6104], ["N", 0.1127, 0.0372, 0.7465], ["O", 0.6378, 0.6117, 0.5899], ["O", 0.8918, 0.6576, 0.583], ["O", 0.58, 0.2293, 0.6562], ["Nb", 0.5399, 0.5831, 0.7456], ["Nb", 0.9969, 0.1159, 0.6949], ["O", 0.2594, 0.8094, 0.886], ["O", 0.1201, 0.6176, 0.9859], ["Nb", 0.4921, 0.8555, 0.8042], ["Ta", 0.156, 0.411, 0.6395], ["O", 0.3836, 0.0391, 0.5126], ["O", 0.2198, 0.9782, 0.8185], ["O", 0.1722, 0.7731, 0.6391], ["N", 0.5572, 0.9396, 0.4577], ["O", 0.4492, 0.2386, 0.9569], ["O", 0.6352, 0.6187, 0.702], ["O", 0.8797, 0.5426, 0.5161], ["O", 0.8805, 0.4972, 0.7304], ["O", 0.3585, 0.0505, 0.8778], ["O", 0.563, 0.7094, 0.7852], ["O", 0.6732, 0.1152, 0.5027], ["Nb", 0.0329, 0.0247, 0.8006], ["Nb", 0.9515, 0.8605, 0.9098], ["O", 0.3791, 0.1914, 0.7058], ["O", 0.5618, 0.9818, 0.5708], ["N", 0.4669, 0.3074, 0.498], ["O", 0.4823, 0.3986, 0.7282], ["O", 0.4379, 0.4967, 0.4405], ["N", 0.2854, 0.5339, 0.515], ["O", 0.7955, 0.2009, 0.9208], ["Nb", 0.7383, 0.958, 0.4723], ["O", 0.2946, 0.9723, 0.951], ["O", 0.911, 0.9624, 0.6954], ["N", 0.1383, 0.7472, 0.5486]]}, "structure_after_r2scan": {"lattice_angstrom": [[10.88, 0.0, 0.0], [0.0, 10.88, 0.0], [0.0, 0.0, 33.332]], "sites_fractional": [["Si", 0.0003, 0.034, 0.412], ["Si", 0.2174, 0.2263, 0.409], ["Si", 0.0224, 0.5062, 0.4066], ["Si", 0.2181, 0.7236, 0.4106], ["Si", 0.5435, 0.0115, 0.4121], ["Si", 0.7343, 0.2428, 0.408], ["Si", 0.5232, 0.5385, 0.4012], ["Si", 0.7315, 0.7317, 0.4014], ["Si", 0.1281, 0.3698, 0.3651], ["Si", 0.3774, 0.1174, 0.3756], ["Si", 0.1116, 0.8774, 0.3739], ["Si", 0.3692, 0.6381, 0.366], ["Si", 0.6212, 0.3778, 0.3673], ["Si", 0.8756, 0.1374, 0.3663], ["Si", 0.6258, 0.8769, 0.3635], ["Si", 0.8779, 0.6172, 0.3674], ["Si", 0.0007, 0.2527, 0.3244], ["Si", 0.2491, 0.9962, 0.3308], ["Si", 0.9994, 0.7507, 0.3278], ["Si", 0.2527, 0.5007, 0.3261], ["Si", 0.4946, 0.2454, 0.3288], ["Si", 0.7543, 0.0044, 0.3258], ["Si", 0.4978, 0.7542, 0.3245], ["Si", 0.7509, 0.497, 0.3261], ["Si", 0.125, 0.125, 0.2856], ["Si", 0.375, 0.375, 0.2856], ["Si", 0.125, 0.625, 0.2856], ["Si", 0.375, 0.875, 0.2856], ["Si", 0.625, 0.125, 0.2856], ["Si", 0.875, 0.375, 0.2856], ["Si", 0.625, 0.625, 0.2856], ["Si", 0.875, 0.875, 0.2856], ["Si", 0.0, 0.0, 0.2448], ["Si", 0.25, 0.25, 0.2448], ["Si", 0.0, 0.5, 0.2448], ["Si", 0.25, 0.75, 0.2448], ["Si", 0.5, 0.0, 0.2448], ["Si", 0.75, 0.25, 0.2448], ["Si", 0.5, 0.5, 0.2448], ["Si", 0.75, 0.75, 0.2448], ["Si", 0.125, 0.375, 0.204], ["Si", 0.375, 0.125, 0.204], ["Si", 0.125, 0.875, 0.204], ["Si", 0.375, 0.625, 0.204], ["Si", 0.625, 0.375, 0.204], ["Si", 0.875, 0.125, 0.204], ["Si", 0.625, 0.875, 0.204], ["Si", 0.875, 0.625, 0.204], ["Si", 0.0, 0.25, 0.1632], ["Si", 0.25, 0.0, 0.1632], ["Si", 0.0, 0.75, 0.1632], ["Si", 0.25, 0.5, 0.1632], ["Si", 0.5, 0.25, 0.1632], ["Si", 0.75, 0.0, 0.1632], ["Si", 0.5, 0.75, 0.1632], ["Si", 0.75, 0.5, 0.1632], ["Si", 0.125, 0.125, 0.1224], ["Si", 0.375, 0.375, 0.1224], ["Si", 0.125, 0.625, 0.1224], ["Si", 0.375, 0.875, 0.1224], ["Si", 0.625, 0.125, 0.1224], ["Si", 0.875, 0.375, 0.1224], ["Si", 0.625, 0.625, 0.1224], ["Si", 0.875, 0.875, 0.1224], ["Si", 0.0031, 0.9971, 0.0802], ["Si", 0.2592, 0.2424, 0.0825], ["Si", 0.9981, 0.4977, 0.083], ["Si", 0.2503, 0.7547, 0.0778], ["Si", 0.5006, 0.9969, 0.0826], ["Si", 0.7524, 0.253, 0.0806], ["Si", 0.4962, 0.5003, 0.081], ["Si", 0.7508, 0.7502, 0.0816], ["Si", 0.1307, 0.3732, 0.0461], ["Si", 0.3645, 0.1007, 0.0414], ["Si", 0.1213, 0.8783, 0.0334], ["Si", 0.3744, 0.6239, 0.0374], ["Si", 0.6134, 0.3686, 0.04], ["Si", 0.8882, 0.1314, 0.0406], ["Si", 0.6239, 0.8726, 0.0406], ["Si", 0.8713, 0.6186, 0.0417], ["Si", 0.0424, 0.237, 0.0009], ["Si", 0.1761, 0.9981, 0.975], ["Si", 0.0156, 0.7123, 0.9994], ["Si", 0.2248, 0.5086, 0.0018], ["Si", 0.5121, 0.2069, 0.0043], ["Si", 0.738, 0.0218, 0.0062], ["Si", 0.521, 0.729, 0.9974], ["Si", 0.719, 0.5197, 0.0041], ["O", 0.9792, 0.4343, 0.4476], ["Nb", 0.2775, 0.1392, 0.8458], ["Nb", 0.2875, 0.7032, 0.5104], ["O", 0.9464, 0.1626, 0.6456], ["O", 0.3646, 0.219, 0.8037], ["O", 0.4137, 0.4805, 0.7913], ["O", 0.7382, 0.8758, 0.5162], ["O", 0.0387, 0.6926, 0.874], ["O", 0.1248, 0.6086, 0.4202], ["O", 0.6328, 0.1234, 0.9919], ["O", 0.2162, 0.7276, 0.7293], ["O", 0.2848, 0.5391, 0.6664], ["O", 0.1071, 0.1465, 0.8292], ["O", 0.5523, 0.2253, 0.5768], ["N", 0.7001, 0.0803, 0.8592], ["O", 0.5667, 0.3349, 0.8374], ["N", 0.2554, 0.4163, 0.9617], ["O", 0.7819, 0.1629, 0.5859], ["Nb", 0.4172, 0.8953, 0.9142], ["O", 0.3351, 0.8991, 0.6986], ["Nb", 0.8807, 0.3788, 0.4923], ["O", 0.5577, 0.4678, 0.6504], ["O", 0.7769, 0.2969, 0.4523], ["O", 0.7389, 0.4195, 0.8861], ["Ta", 0.6213, 0.6304, 0.647], ["O", 0.6289, 0.6323, 0.4181], ["Nb", 0.5155, 0.9309, 0.5159], ["Ta", 0.6167, 0.0928, 0.6077], ["Nb", 0.8578, 0.3599, 0.9268], ["O", 0.3445, 0.315, 0.6414], ["O", 0.916, 0.0154, 0.4524], ["N", 0.7308, 0.3954, 0.5287], ["O", 0.3304, 0.7494, 0.8019], ["Nb", 0.9277, 0.2532, 0.5895], ["Nb", 0.7359, 0.4017, 0.8312], ["O", 0.8626, 0.4058, 0.6025], ["O", 0.8305, 0.9, 0.8943], ["Nb", 0.2939, 0.5875, 0.7713], ["O", 0.8922, 0.0258, 0.7914], ["O", 0.4281, 0.9332, 0.7682], ["O", 0.7902, 0.8093, 0.4381], ["Nb", 0.723, 0.0393, 0.9143], ["O", 0.9865, 0.4244, 0.8884], ["N", 0.4198, 0.6294, 0.7294], ["O", 0.9781, 0.2183, 0.7322], ["Nb", 0.1795, 0.7799, 0.8422], ["O", 0.4789, 0.7205, 0.6508], ["O", 0.1008, 0.362, 0.6837], ["Ta", 0.734, 0.0907, 0.8058], ["O", 0.2531, 0.2594, 0.8865], ["O", 0.7694, 0.7377, 0.6539], ["O", 0.4698, 0.7767, 0.9531], ["O", 0.9572, 0.7413, 0.9542], ["Nb", 0.6182, 0.254, 0.525], ["O", 0.6503, 0.1205, 0.4186], ["Nb", 0.3134, 0.6982, 0.6789], ["O", 0.0586, 0.9115, 0.8571], ["O", 0.6258, 0.6254, 0.9868], ["Ta", 0.2827, 0.2631, 0.944], ["O", 0.1141, 0.1269, 0.4238], ["Ta", 0.4912, 0.3209, 0.6733], ["O", 0.5037, 0.8453, 0.8604], ["Nb", 0.2592, 0.8883, 0.757], ["O", 0.04, 0.4044, 0.8025], ["O", 0.6108, 0.1794, 0.7742], ["O", 0.6558, 0.441, 0.7798], ["Ta", 0.5043, 0.3109, 0.786], ["O", 0.4418, 0.7707, 0.5247], ["O", 0.0743, 0.9522, 0.9394], ["Nb", 0.3585, 0.408, 0.4786], ["O", 0.9575, 0.273, 0.5321], ["O", 0.7975, 0.9721, 0.9645], ["O", 0.4531, 0.0427, 0.6331], ["O", 0.7333, 0.9893, 0.6382], ["Nb", 0.0334, 0.3893, 0.7432], ["O", 0.2485, 0.3068, 0.4494], ["Nb", 0.0872, 0.707, 0.5963], ["O", 0.8147, 0.2634, 0.8157], ["O", 0.8534, 0.5463, 0.8273], ["O", 0.9801, 0.8591, 0.6137], ["O", 0.1021, 0.8275, 0.7881], ["O", 0.1782, 0.0961, 0.6638], ["O", 0.1684, 0.6034, 0.8209], ["O", 0.9793, 0.3135, 0.9638], ["O", 0.2639, 0.7603, 0.4562], ["Nb", 0.3433, 0.0541, 0.6742], ["O", 0.5637, 0.9901, 0.925], ["Nb", 0.0132, 0.5214, 0.8434], ["O", 0.1013, 0.2891, 0.6028], ["O", 0.191, 0.4781, 0.7461], ["Nb", 0.8057, 0.5302, 0.5649], ["N", 0.1617, 0.158, 0.9756], ["O", 0.6582, 0.9341, 0.7937], ["O", 0.7817, 0.4622, 0.9631], ["Nb", 0.8571, 0.8822, 0.6497], ["O", 0.1321, 0.5388, 0.6089], ["N", 0.1479, 0.0237, 0.7468], ["O", 0.6681, 0.6047, 0.5918], ["O", 0.9222, 0.6428, 0.5836], ["O", 0.6099, 0.216, 0.656], ["Nb", 0.5716, 0.5699, 0.7478], ["Nb", 0.0234, 0.1089, 0.6914], ["O", 0.2812, 0.7993, 0.886], ["O", 0.1242, 0.6137, 0.9883], ["Nb", 0.5209, 0.8388, 0.8059], ["Ta", 0.1856, 0.3977, 0.6379], ["O", 0.392, 0.0279, 0.5148], ["O", 0.2487, 0.9645, 0.8179], ["O", 0.2017, 0.7581, 0.6406], ["N", 0.5675, 0.9369, 0.4575], ["O", 0.4476, 0.2371, 0.9601], ["O", 0.6671, 0.6026, 0.7037], ["O", 0.8985, 0.5394, 0.5145], ["O", 0.9171, 0.4885, 0.7327], ["O", 0.3689, 0.0455, 0.88], ["O", 0.5939, 0.689, 0.7896], ["O", 0.6771, 0.1081, 0.5036], ["Nb", 0.0612, 0.0055, 0.799], ["Nb", 0.981, 0.842, 0.9085], ["O", 0.4088, 0.175, 0.7052], ["O", 0.5843, 0.9741, 0.57], ["N", 0.4766, 0.3057, 0.4997], ["O", 0.5096, 0.3824, 0.7275], ["O", 0.4497, 0.4936, 0.4412], ["N", 0.2956, 0.5345, 0.5131], ["O", 0.7897, 0.2032, 0.9252], ["Nb", 0.753, 0.9519, 0.4705], ["O", 0.3066, 0.9656, 0.9524], ["O", 0.9381, 0.9552, 0.695], ["N", 0.1631, 0.7459, 0.5499]]}, "definitions": "The barrier for holes is the channel's valence edge less the insulator's, and that for electrons is the insulator's conduction edge less the channel's. By our own rule, the glass's valence edge passes over one filled level for every 20 anions, which in oxides usually puts it 0.2 to 0.7 eV under the highest, and with nitrogen can put it further. Its conduction edge passes over up to as many empty levels that are spread over fewer than ten atoms.", "notes_on_the_results": {"why_null": "Most of this design's stacks have no gap, so charge can cross their interfaces and pin the line-up. The mean barriers are left null, as are those of each stack with no gap."}, "run_times": ["r²SCAN and HSE06 on the channel's crystal in our DFT code (8 atoms): 26 s on 16 vCPUs (Intel Xeon).", "melt, quench and vibrations of the glass with PET-MAD, 6 runs (101 atoms): 965 to 2,262 s each on 4 vCPUs (AMD EPYC, Intel Xeon).", "r²SCAN relaxation of the glass in our DFT code, 6 runs (101 atoms): 347 to 803 s each on 16 vCPUs (AMD EPYC, Intel Xeon).", "levels of the glass in our DFT code, once with HSE06 and twice with dielectric-dependent PBE0, 6 runs (101 atoms): 312 to 714 s each on 16 vCPUs (AMD EPYC, Intel Xeon).", "melt and quench of the insulator on the channel with PET-MAD, 10 runs (218 atoms): 472 to 1,158 s each on 16 vCPUs (AMD EPYC, Intel Xeon).", "r²SCAN relaxation of the stack in our DFT code, 10 runs (218 atoms): 178 to 556 s each on 16 vCPUs (AMD EPYC, Intel Xeon)."]}